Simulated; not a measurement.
{"formula": "C7H12O6", "space_group": "P2_1", "property": "band gap", "method": {"name": "HSE06, without phonons or spin–orbit coupling, but for the values that name the coupling", "program": "dft", "known_error": "In our tests on crystals of molecules or rare-gas atoms, HSE06's gap was 2 to 4.6 eV narrower than our G₀W₀'s and 3.8 narrower than one measured band gap, though 0.3 above one edge of absorption."}, "notes": ["Coordinates of k are in the reciprocal axes of the conventional cell."], "structure": {"cell": {"a": 6.039, "b": 7.452, "c": 9.087, "beta": 98.45}, "sites": [["C", "2a", 0.1002, 0, 0.2246], ["C", "2a", 0.0994, 0.2322, 0.749], ["C", "2a", 0.1141, 0.7423, 0.3648], ["C", "2a", 0.1319, 0.1979, 0.2594], ["C", "2a", 0.1401, 0.4305, 0.7831], ["C", "2a", 0.2908, 0.1321, 0.6985], ["C", "2a", 0.3731, 0.2585, 0.2685], ["H", "2a", 0.0077, 0.2468, 0.0496], ["H", "2a", 0.0128, 0.0209, 0.8624], ["H", "2a", 0.0734, 0.2267, 0.3653], ["H", "2a", 0.1677, 0.9675, 0.1224], ["H", "2a", 0.2136, 0.4905, 0.6913], ["H", "2a", 0.2435, -0.0064, 0.6706], ["H", "2a", 0.3448, 0.196, 0.6017], ["H", "2a", 0.3753, 0.5638, 0.9063], ["H", "2a", 0.3807, 0.4011, 0.2971], ["H", "2a", 0.3872, 0.3082, 0.055], ["H", "2a", 0.4317, 0.1319, 0.789], ["H", "2a", 0.4796, 0.1859, 0.3564], ["O", "2a", 0.0097, 0.7958, 0.8523], ["O", "2a", 0.0293, 0.1523, 0.8774], ["O", "2a", 0.1877, 0.6309, 0.4553], ["O", "2a", 0.2247, 0.8956, 0.345], ["O", "2a", 0.2772, 0.4603, 0.9196], ["O", "2a", 0.4589, 0.2275, 0.1332]], "relaxed_in": "r²SCAN+rVV10", "starting_structure": "a measured one from the Crystallography Open Database"}, "values": {"band_gap_eV": 6.03, "gap_type": "indirect", "valence_top_at": "zone-boundary point k = (0.5, 0.5, −0.5)", "conduction_bottom_at": "zone-boundary point k = (0.5, 0, 0)", "least_direct_gap_eV": 6.1, "least_direct_gap_at": "zone-boundary point k = (0.5, 0.5, −0.5)", "band_gap_with_spin_orbit_eV": 6.03}, "ground_state": {"method": "r²SCAN+rVV10", "program": "dft", "energy_above_hull_meV_per_atom": 201, "band_gap_eV": 4.7, "magnetic_order": "none"}, "notes_on_the_results": {"notes": ["Spin–orbit coupling doesn't change the gap in r²SCAN on this structure, and so is taken not to change HSE06's.", "The remaining notes are on the crystal's structure and ground state.", "Its volume ends 5% smaller than in the measured structure from which it began. The calculation leaves out thermal and zero-point expansion."]}, "run_times": {"this_property": ["HSE06 single point with band energies (50 atoms, 12 k-points, bands at 6 k-points): 40 s on 16 vCPUs (Intel Xeon).", "r²SCAN single point (50 atoms, 24 k-points): 16 s on 4 vCPUs (Intel Xeon).", "r²SCAN single point (50 atoms, 96 k-points): 18 s on 16 vCPUs (AMD EPYC).", "r²SCAN single point with band energies, 3 runs (50 atoms, 24 k-points): from 12 s (bands at 19 k-points) to 30 s (bands at 82 k-points) on 16 vCPUs (AMD EPYC), summing to 61 s.", "r²SCAN+SOC single point with band energies (50 atoms, 24 k-points, with a search for the band edges over many further k-points): 80 s on 16 vCPUs (AMD EPYC).", "Together these used 54 vCPU-minutes.", "Of these, the runs added for a study of the band edges with spin–orbit coupling (methods run: r²SCAN, r²SCAN+SOC) used 43 vCPU-minutes.", "A calculation may also rest on runs that weren't added for it."]}}